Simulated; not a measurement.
{"series": "Exchange of X in RhX3 with SiH4, giving the hydride and SiH3–X, in the gas", "what_changes": "the ligand X", "about": "These values are gathered from the members' own records, and the series may have further members that aren't given here. A pair of members is compared in the methods that have both. The methods disagree on it if two put it in opposite orders, each by more than any stated margin, and it's otherwise too close to tell if one is within that margin. Signs are counted likewise. A percentage is null where the mean size is within the margin. Agreement between methods doesn't show that they're right.", "quantities": [{"quantity": "the reaction's enthalpy at 298 K, in kJ/mol", "methods_and_checks": ["Single points, in Gaussian bases, on PBE0-D3(BJ) structures, with shared vibrational and spin–orbit terms. CCSD(T) is in a triple-zeta basis, with MP2's correction to quadruple zeta. A member may never have been made. The check that follows covers only the members that are marked as within it. On 30 measured exchange enthalpies (nearly all the mean, per ligand, of replacing all of a centre's halides, methyls or hydrides with HF or water), ωB97M-V is off by a mean of 5 kJ/mol (11%), and passes the marks that were set beforehand."], "members": [{"member": "RhF3 (X = F)", "note": "The DFT code warned of RhF3 in CCSD(T) (reference not lowest), so that method's value is less sure. CCSD(T) is unsure for RhHF2, whose T1 diagnostic is 0.050. The DFT code warned of RhHF2 in CCSD(T) (reference not lowest), so that method's value is less sure. Its own record has more doubts.", "ωB97M-V": -204.4, "PBE0-D3(BJ)": -191.4, "r²SCAN-D4": -180.5, "ωB97M(2)": -195.1, "CCSD(T)": -215.0}, {"member": "RhCl3 (X = Cl)", "note": "The methods disagree on the spin of RhCl3: the triplet is lower in PBE0-D3(BJ) and r²SCAN-D4. Every value is for the singlet. In ωB97M-V the singlet of RhHCl2 is only 7 kJ/mol higher, which is too little to be sure of its spin. CCSD(T) is unsure for RhHCl2, whose T1 diagnostic is 0.041. The DFT code warned of RhHCl2 in CCSD(T) (reference not lowest), so that method's value is less sure.", "ωB97M-V": -104.5, "PBE0-D3(BJ)": -104.4, "r²SCAN-D4": -99.7, "ωB97M(2)": -87.4, "CCSD(T)": -104.8}, {"member": "RhBr3 (X = Br)", "note": "The methods disagree on the spin of RhBr3: the triplet is lower in PBE0-D3(BJ) and r²SCAN-D4. Every value is for the singlet. The methods disagree on the spin of RhBr3: the quintet is lower in r²SCAN-D4. Every value is for the singlet. The methods disagree on the spin of RhHBr2: the triplet is lower in PBE0-D3(BJ) and r²SCAN-D4. Every value is for the singlet.", "ωB97M-V": -65.2, "PBE0-D3(BJ)": -53.9, "r²SCAN-D4": -42.7, "ωB97M(2)": -48.0, "CCSD(T)": -60.5}, {"member": "RhI3 (X = I)", "note": "The methods disagree on the spin of RhHI2: the triplet is lower in r²SCAN-D4. Every value is for the singlet.", "ωB97M-V": -22.3, "PBE0-D3(BJ)": -13.4, "r²SCAN-D4": -2.7, "ωB97M(2)": 1.4, "CCSD(T)": -12.3}], "agreement": {"margin": 4.0, "all methods": {"on_each_member's_sign": {"agree": 3, "disagree": 0, "too_close_to_tell": 1}, "on_each_pair's_order": {"agree": 6, "disagree": 0}}, "PBE0-D3(BJ) against ωB97M-V": {"on_each_member's_sign": {"agree": 4, "disagree": 0}, "on_each_pair's_order": {"agree": 6, "disagree": 0}, "mean_difference": 8.32, "mean_absolute_difference_as_percent_of_the_mean_size": 8.4, "mean_absolute_difference_in_changes_between_members_as_percent_of_their_mean_size": 7.0}, "r²SCAN-D4 against ωB97M-V": {"on_each_member's_sign": {"agree": 3, "disagree": 0, "too_close_to_tell": 1}, "on_each_pair's_order": {"agree": 6, "disagree": 0}, "mean_difference": 17.7, "mean_absolute_difference_as_percent_of_the_mean_size": 17.9, "mean_absolute_difference_in_changes_between_members_as_percent_of_their_mean_size": 10.3}, "ωB97M(2) against ωB97M-V": {"on_each_member's_sign": {"agree": 3, "disagree": 0, "too_close_to_tell": 1}, "on_each_pair's_order": {"agree": 6, "disagree": 0}, "mean_difference": 16.8, "mean_absolute_difference_as_percent_of_the_mean_size": 17.0, "mean_absolute_difference_in_changes_between_members_as_percent_of_their_mean_size": 7.4}, "CCSD(T) against ωB97M-V": {"on_each_member's_sign": {"agree": 4, "disagree": 0}, "on_each_pair's_order": {"agree": 6, "disagree": 0}, "mean_difference": 0.95, "mean_absolute_difference_as_percent_of_the_mean_size": 6.5, "mean_absolute_difference_in_changes_between_members_as_percent_of_their_mean_size": 11.4}}}, {"quantity": "the saddle point's enthalpy over the separate reactants at 298 K, in kJ/mol", "methods_and_checks": ["Single points, in Gaussian bases, on PBE0-D3(BJ) structures, with shared vibrational and spin–orbit terms. CCSD(T) is in a triple-zeta basis, with MP2's correction to quadruple zeta. A member may never have been made. The check that follows covers only the members that are marked as within it. A check on 9 measured activation energies (of β-hydride elimination from alkyls of B, Al and Ga, and of the decay of SiH4, Si2H6 and GeH4) missed its marks, as only 5 gave a saddle in PBE0. With ωB97M-V added for such saddles, 9 of the same cases give one, and ωB97M-V is off by a mean of 10 kJ/mol (6.3%), and most on Si2H6, whose saddle lies under its products. Its changes between like molecules are 83% off, and too few are clear for a verdict. Any complex of the two reactants isn't calculated here. Where a Lewis acid meets a base such as NH3 or H2O, the barrier from their complex can be higher by 100 kJ/mol or more."], "members": [{"member": "RhF3 (X = F)", "note": "PBE0-D3(BJ) gave no saddle here that could be followed down to both sides, so for this barrier the structures and vibrations of the saddle and the reactants are ωB97M-V's. The saddle lies below the separate reactants, which first bind to each other. Oxidative addition followed by reductive elimination, a common path on a centre with d electrons to spare, wasn't searched. The DFT code warned of RhF3 in CCSD(T) (reference not lowest), so that method's value is less sure. CCSD(T) is unsure for the saddle, whose T1 diagnostic is 0.048. The DFT code warned of the saddle in CCSD(T) (other roots, reference not lowest), so that method's value is less sure. Its own record has more doubts.", "ωB97M-V": -58.3, "PBE0-D3(BJ)": -58.8, "r²SCAN-D4": -62.5, "ωB97M(2)": -53.6, "CCSD(T)": -54.5}, {"member": "RhCl3 (X = Cl)", "note": "The saddle lies below the separate reactants, which first bind to each other. The saddle is a singlet, and leads to products of that spin or to their complex. Reaching the triplet product needs a change of spin, and a saddle in that spin may lie lower. Oxidative addition followed by reductive elimination, a common path on a centre with d electrons to spare, wasn't searched. The methods disagree on the spin of RhCl3: the triplet is lower in PBE0-D3(BJ) and r²SCAN-D4. Every value is for the singlet. Its own record has more doubts.", "ωB97M-V": -50.6, "PBE0-D3(BJ)": -60.7, "r²SCAN-D4": -66.9, "ωB97M(2)": -68.3, "CCSD(T)": -67.9}], "agreement": {"margin": 4.0, "all methods": {"on_each_member's_sign": {"agree": 2, "disagree": 0}, "on_each_pair's_order": {"agree": 0, "disagree": 1}}, "PBE0-D3(BJ) against ωB97M-V": {"on_each_member's_sign": {"agree": 2, "disagree": 0}, "on_each_pair's_order": {"agree": 0, "disagree": 0, "too_close_to_tell": 1}, "mean_difference": -5.3, "mean_absolute_difference_as_percent_of_the_mean_size": 9.7, "mean_absolute_difference_in_changes_between_members_as_percent_of_their_mean_size": 124.7}, "r²SCAN-D4 against ωB97M-V": {"on_each_member's_sign": {"agree": 2, "disagree": 0}, "on_each_pair's_order": {"agree": 0, "disagree": 1}, "mean_difference": -10.3, "mean_absolute_difference_as_percent_of_the_mean_size": 18.8, "mean_absolute_difference_in_changes_between_members_as_percent_of_their_mean_size": 157.1}, "ωB97M(2) against ωB97M-V": {"on_each_member's_sign": {"agree": 2, "disagree": 0}, "on_each_pair's_order": {"agree": 0, "disagree": 1}, "mean_difference": -6.5, "mean_absolute_difference_as_percent_of_the_mean_size": 20.6, "mean_absolute_difference_in_changes_between_members_as_percent_of_their_mean_size": 290.9}, "CCSD(T) against ωB97M-V": {"on_each_member's_sign": {"agree": 2, "disagree": 0}, "on_each_pair's_order": {"agree": 0, "disagree": 1}, "mean_difference": -6.75, "mean_absolute_difference_as_percent_of_the_mean_size": 19.4, "mean_absolute_difference_in_changes_between_members_as_percent_of_their_mean_size": 274.0}}}]}